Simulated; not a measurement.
{"formula": "CuGaI2Br2", "space_group": "C2", "property": "effective masses", "method": {"name": "r²SCAN+rVV10 without spin–orbit coupling or phonons, as the bare bands' conductivity masses, averaged over each edge's carriers at 300 K", "program": "The DFT code and BoltzTraP2 26.3.1", "known_error": "In our tests against HSE06 with spin–orbit coupling, r²SCAN's mean masses were 8% off for the electrons of 12 semiconductors and 13% off for the holes of nine, which were mostly too light."}, "notes": ["A carrier's mass is the harmonic mean over directions.", "The distance to the next band is the least at one k-point, among the states within 0.1 eV of the edge.", "Spin–orbit coupling on its heavy atoms can change the masses markedly.", "Coordinates of k are in the reciprocal axes of the conventional cell.", "The remaining notes are on the crystal's structure and ground state.", "r²SCAN binds monovalent Cu in halides too weakly against divalent Cu and the metal, by 0.3 to 0.5 eV for each Cu atom in our tests against measurement. So it makes the real CuCl, CuBr and CuI unstable, and halides with less Cu too stable.", "r²SCAN+rVV10 puts Cu's and Ag's filled d levels too high, so such a compound's gap is typically 1 to 2 eV too narrow, and can close."], "structure": {"cell": {"a": 8.427, "b": 10.915, "c": 5.868, "beta": 134.56}, "sites": [["Cu", "2a", 0, 0, 0], ["Ga", "2b", 0, 0.756, 0.5], ["I", "4c", 0.2461, 0.6256, 1.0069], ["Br", "4c", 0.2306, 0.8783, 0.4954]], "relaxed_in": "r²SCAN+rVV10", "starting_structure": "a calculated one from the Open Quantum Materials Database"}, "values": {"electron_mass_mₑ": 0.76, "electron_masses_by_direction_mₑ": {"at 3° from the normal to the ab plane": 0.48, "at 3° from a": 1.0, "along b": 1.1}, "electron_density_of_states_mass_mₑ": 0.9, "effective_density_of_conduction_states_at_300_K_per_cm3": 2.1e+19, "conduction_bottom_at": "zone-boundary point k = (1, 0, −0.5)", "distance_to_the_next_conduction_band_eV": 1.55, "hole_mass_mₑ": 2.3, "hole_masses_by_direction_mₑ": {"along a": 0.96, "along b": 4.8, "normal to the ab plane": 12}, "hole_density_of_states_mass_mₑ": 3.3, "effective_density_of_valence_states_at_300_K_per_cm3": 1.5e+20, "valence_top_at": "Γ", "distance_to_the_next_valence_band_eV": 0.0}, "ground_state": {"method": "r²SCAN+rVV10", "program": "dft", "energy_above_hull_meV_per_atom": 4, "magnetic_order": "none"}, "run_times": {"this_property": ["r²SCAN+rVV10 single point with band energies, 2 runs (6 atoms, 60 k-points): 12 s (bands at 13 k-points) and 17 s (bands at 75 k-points) on 4 vCPUs (AMD EPYC).", "r²SCAN+rVV10 single point with band energies, 4 runs (6 atoms, 60 k-points): from 13 s (bands at 320 k-points) to 23 s (bands at 289 k-points) on 16 vCPUs, summing to 71 s.", "BoltzTraP2, band interpolation and Boltzmann transport (6 atoms, 4 bands, 603 irreducible k-points): 26 s on 4 vCPUs (Intel Xeon).", "Together these used 23 vCPU-minutes."]}}